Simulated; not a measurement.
{"formula": "Sr3WN4", "space_group": "Pmn2_1", "property": "point defect", "of": {"defect": "Nb on W's site"}, "method": {"name": "r²SCAN supercell at one k-point, searched from several starting structures in PBEsol, relaxed in VASP, given its energies by single points in our DFT code, corrected for its size, and set against HSE06's band edges", "program": "VASP 6.6.1 for the supercells' structures, with our DFT code for their energies, our DFT code for the band edges and the permittivity, and pydefect 0.10.1 for the correction", "known_error": "Twenty-four acceptors' levels were 0.26 eV from measured ones on average, and mostly too deep, and localised holes were up to 0.8 eV too deep; formation energies were 0.5 eV off for Schottky and Frenkel pairs, nearly all in halides, and a like calculation of neutral oxygen vacancies was 0.8 eV off. All those tests but the oxygen vacancies' had VASP's energies for the supercells, and not our DFT code's. The cells weren't relaxed again in our DFT code, which would usually change the energies only slightly."}, "notes": ["Charges from +3 to −1 were calculated, in a supercell of 64 atoms whose images lie 11.4 Å apart. There, at one mean-value k-point, away from Γ, VASP relaxed 18 defect structures with PBEsol, and then, with r²SCAN, the best at each charge that the defect held. A relaxation stops, often at its first step in the second functional, once it is predicted to gain under 4 meV more in the first or 8 meV in the second, and that gain is counted. One that runs out of steps may have up to 50 meV left. The size correction (after Kumagai and Oba) uses a static permittivity of 8.9 to 11.7 by axis.", "Where Nb has a partly filled d or f shell, its levels are less sure, since r²SCAN misplaces such a shell.", "The remaining notes are on the crystal's structure and ground state.", "The gap in r²SCAN is typically 20 to 30% too narrow, by our tests."], "caution": "Some of these results are doubtful; see the notes after them.", "structure": {"cell": {"a": 7.922, "b": 6.885, "c": 5.69}, "sites": [["Sr", "2a", 0, 0.1437, 0], ["Sr", "4b", 0.2433, 0.3255, 0.4989], ["W", "2a", 0, 0.821, 0.4662], ["N", "2a", 0, 0.0878, 0.5459], ["N", "2a", 0, 0.8161, 0.142], ["N", "4b", 0.2023, 0.692, 0.5525]], "relaxed_in": "r²SCAN", "starting_structure": "a calculated one from the Open Quantum Materials Database"}, "values": {"host_band_gap_eV": 3.13, "stable_charges": null, "transition_levels": [{"charges": "+2/0", "above_valence_band_eV": null, "below_conduction_band_eV": null}, {"charges": "0/-1", "above_valence_band_eV": null, "below_conduction_band_eV": null}], "formation_energy_with_fermi_level_at_valence_band_top_eV": {"+3": null, "+2": null, "+1": null, "0": 1.53, "-1": 2.37}, "formation_energy_with_fermi_level_in_mid_gap_eV": 0.8, "growth_for_these_energies": {"favours_the_defect": "most", "chemical_potentials_from_elements_at_0_K_eV": {"Nb": -3.18, "W": -2.73}, "in_equilibrium_with": ["N₂ gas at 1000 K and 1 bar", "solid Sr₅NbN₅ from the Materials Project", "solid Sr₂NbN₃ from the Materials Project"]}, "unpaired_electrons": {"+2": null, "0": 1, "-1": 0}}, "ground_state": {"method": "r²SCAN", "program": "our DFT code", "energy_above_hull_meV_per_atom": 49, "magnetic_order": "none"}, "notes_on_the_results": {"notes": ["Aligned by the mean electrostatic potential, HSE06's valence-band top lies 0.49 eV below r²SCAN's, and its conduction-band bottom 0.16 eV above r²SCAN's, whose gap is 2.48 eV with the supercell's settings. These values leave out spin–orbit coupling, which hardly changes the ground state's gap. Unless it is said below, a deep level stays put while those edges move, so its depth changes by that edge's shift.", "The formation energies and levels are from single points in our DFT code with r²SCAN, at the same k-point, on the structures that VASP relaxed: the perfect cell's and the defect's at charges of +3, +2, +1, 0 and −1, and also as the trapped hole distorts it. The elements' energies are our DFT code's too, as the chemical potentials are. The structures, the spins, the orbitals that decide which states count and the relaxation that follows a capture are VASP's. So are r²SCAN's own gap and band edges above.", "The level (+2/0) isn't settled, since if the localised hole comes out too deep, it comes out too near the valence band. At the level (0/−1) the hole is localised on and around one N (one with 1 Nb and 4 Sr neighbours). Its energy is taken from the orbital that it empties, in the distorted cell with that orbital filled, since r²SCAN would spread it out, and moves with the valence-band top from r²SCAN to HSE06. In our tests holes that spread this far over their neighbours came out 0.2 to 0.3 eV too deep in a cell of the usual size.", "At a charge of −1, it has 4 N at 1.92 to 1.99 Å, where W had 4 N at 1.85 to 1.90 Å. At a charge of +2, with one unpaired electron and 82% of the atoms' spin on two N, it has 5 N at 1.92 to 2.25 Å, where W had 4 N at 1.85 to 1.90 Å, and lies 0.9 Å off the site, and one N atom has moved 1.4 Å off its site, and two N have formed a bond of 1.38 Å. At a charge of 0 the defect has the localised hole. 32% of its orbital is on one N, with 49% in all on two more N nearby. The first N's bond to Nb, of 1.99 Å, hardly changes, and its 4 bonds to Sr, of 2.48 to 3.11 Å, lengthen by between 0.04 and 0.10 Å.", "At a charge of +3 it or the atoms near it can rearrange, but the best such structure that was found didn't come out stable: it has 3 N at 1.88 to 2.12 Å, where W had 4 N at 1.85 to 1.90 Å (of which 1 N is now 2.31 Å away), and lies 1.1 Å off the site, and one N atom has moved 1.3 Å off its site, and two N have formed a bond of 1.28 Å.", "The following capture's numbers are only for information, and aren't settled, since the carrier is loosely trapped, and in GaN such a one's emission came out 0.8 eV too low. At a charge of 0 the defect can capture an electron from the conduction-band bottom, which frees 2.29 eV. The atoms then move, by 1.7 amu^½ Å in mass-weighted distance, and give 0.35 eV to phonons, so the emission peaks at 1.94 eV. Of that relaxation, 0.21 eV is the correction for the cell's size, mostly for the ions' polarisation beyond it. The motion and its forces are only those within the cell. By the forces that set off that motion, the phonons' mean energy is 52 meV, and so the Huang–Rhys factor is 6.7. That makes the band 0.32 eV wide at half its height in the cold, and 0.36 eV at 300 K. The two states' parabolas cross 2.7 eV up, which is the classical barrier to capture without light. Any error in HSE06's gap passes into these energies.", "N₂ is taken as no richer than at 1000 K and 1 bar, and all else is at 0 K. With the Fermi level less than 0.76 eV below the conduction-band bottom its energy is below zero, so it would form until it had pushed the Fermi level back.", "The size correction reaches 1.6 eV, so the energy at a charge of +3 is less sure. Only the nearest neighbours are listed, so longer bonds may be left out. HSE06 often makes so wide a gap too narrow, by a few tenths of an eV or, in the widest, by over 2 eV, so levels may lie further from one edge or both than is given, and one just inside the true gap may be missed. The edges' error also passes into the formation energies of charged states, and of those with a shallow or localised carrier.", "With two or more holes, this defect may have a lower structure than the search found, since the atoms around it can then bond or move in more ways than were tried. So the values that this is likeliest to change aren't given, and the others are for the structures that were found.", "The remaining notes are on the crystal's structure and ground state.", "The crystal lies 49 meV per atom above another structure of this formula, one built by analogy with a form of Sr₃MoN₄, in space group C2/c."]}, "run_times": {"this_property": ["Our DFT code, r²SCAN single point (16 atoms, 36 k-points): 10 s on 4 vCPUs (AMD EPYC).", "Our DFT code, HSE06 single point with band energies (16 atoms, 36 k-points, bands at 1 k-point): 65 s on 16 vCPUs (AMD EPYC).", "Our DFT code, r²SCAN single point with band energies (16 atoms, 90 k-points, bands at 4 k-points): 20 s on 4 vCPUs (AMD EPYC).", "Our DFT code, r²SCAN DFPT Γ-point phonons, permittivity and Born charges with their ground state (16 atoms, 48 k-points, further k-points of its own for the field's response): 57 s on 16 vCPUs (AMD EPYC).", "pydefect, finite-size charge corrections, 26 runs: 2 to 3 s each on 4 vCPUs (AMD EPYC), summing to 66 s.", "Our DFT code, r²SCAN single point, 7 runs (64 atoms, 1 k-point): from 25 s to 99 s (spin-polarised, charged cell) on 4 vCPUs (Intel Xeon), summing to 5.3 min.", "Our DFT code, r²SCAN single point with band energies (16 atoms, 90 k-points, bands at 14 k-points): 30 s on 4 vCPUs (Intel Xeon).", "Its runs, timed or not, include those on the perfect crystal, and any on an element, but not those behind its hull of competing phases."]}}